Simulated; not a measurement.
{"series": "Exchange of hydroxide, oxide or water for C₆H₈O₇, to give M(III) with 1 × citrate, at a net charge of 0", "what_changes": "the element M", "about": "These values are gathered from the members' own records, and the series may have further members that aren't given here. A pair of members is compared in the methods that have both. The methods disagree on it if two put it in opposite orders, each by more than any stated margin, and it's otherwise too close to tell if one is within that margin. Signs are counted likewise. A percentage is null where the mean size is within the margin. Agreement between methods doesn't show that they're right.", "quantities": [{"quantity": "log₁₀ K of exchange, with 12 outer waters", "methods_and_checks": ["Single points in def2-TZVPD and SMD water, with any CCSD(T) in a local approximation (DLPNO) and near its basis limit, on B3LYP-D4's structures and vibrations of the lowest forms that a learned potential proposed, at 25 °C. Any CCSD(T) has ωB97M-V's outer waters. All methods share their arrangements, which scatter by about 6 kJ/mol a solute, so small differences between members may be chance. We found too few measured constants of this sort to check it. As a rough guide, this is the check of our binding constants. Against 553 binding constants that were measured, or follow from measured constants, ωB97M-V's values with 12 outer waters were 2.5 powers of ten off on average (50% of their mean size), with a mean error of +1.8."], "members": [{"member": "B", "note": "[B(OH)₃] + C₆H₈O₇ ⇌ [B(C₆H₆O₇)(OH)(H₂O)] + H₂O.", "ωB97M-V": 0.7, "PBE0-D3(BJ)": 2.3, "r²SCAN-D4": 1.4, "CCSD(T)": 0.4}, {"member": "Sb", "note": "[Sb(OH)₃] + C₆H₈O₇ ⇌ [Sb(C₆H₆O₇)(OH)(H₂O)] + H₂O.", "ωB97M-V": 5.8, "PBE0-D3(BJ)": 5.2, "r²SCAN-D4": 4.1}], "agreement": {"margin": 0.5, "all methods": {"on_each_member's_sign": {"agree": 1, "disagree": 0, "too_close_to_tell": 1}, "on_each_pair's_order": {"agree": 1, "disagree": 0}}, "PBE0-D3(BJ) against ωB97M-V": {"on_each_member's_sign": {"agree": 2, "disagree": 0}, "on_each_pair's_order": {"agree": 1, "disagree": 0}, "mean_difference": 0.5, "mean_absolute_difference_as_percent_of_the_mean_size": 33.8, "mean_absolute_difference_in_changes_between_members_as_percent_of_their_mean_size": 43.1}, "r²SCAN-D4 against ωB97M-V": {"on_each_member's_sign": {"agree": 2, "disagree": 0}, "on_each_pair's_order": {"agree": 1, "disagree": 0}, "mean_difference": -0.5, "mean_absolute_difference_as_percent_of_the_mean_size": 36.9, "mean_absolute_difference_in_changes_between_members_as_percent_of_their_mean_size": 47.1}}}, {"quantity": "log₁₀ K of exchange, with no outer waters", "methods_and_checks": ["Single points in def2-TZVPD and SMD water, with any CCSD(T) in a local approximation (DLPNO) and near its basis limit, on B3LYP-D4's structures and vibrations of the lowest forms that a learned potential proposed, at 25 °C. Each species' form was chosen by ωB97M-V, allowing for outer waters, and so needn't be its lowest without them, or in another method. We found too few measured constants of this sort to check it. As a rough guide, this is the check of our binding constants. Against 553 binding constants that were measured, or follow from measured constants, ωB97M-V's values with no outer waters were 9.3 powers of ten off on average (185% of their mean size), with a mean error of +9.3."]}, {"quantity": "the product's shortest bond from the centre to that ligand, in Å", "methods_and_checks": ["B3LYP-D4 in C-PCM water, with no outer waters. Each species' form was chosen by ωB97M-V, allowing for outer waters, and so needn't be its lowest without them, or in another method."], "members": [{"member": "B", "note": "In [B(C₆H₆O₇)(OH)(H₂O)].", "B3LYP-D4": 1.454}, {"member": "Sb", "note": "In [Sb(C₆H₆O₇)(OH)].", "B3LYP-D4": 2.018}]}]}